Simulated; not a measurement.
{"formula": "MgSb4Se7", "space_group": "P-3m1", "property": "surface energy and band edges", "of": {"face": "(0 0 0 1)", "terminations": ["Se, with Sb at 1.55 Å and Se at 3.43 Å beneath it as cut", "Se, with Sb at 1.53 Å and Se at 3.48 Å beneath it as cut"]}, "method": {"name": "r²SCAN+rVV10 on a slab, with HSE06 for the band edges that are marked so", "program": "dft", "known_error": "In our tests on ten faces, ionisation energies were on average 0.4 eV off in HSE06 and 0.8 in r²SCAN, and up to 1.1 and 1.7 too low (MgO), and seven faces' affinities 0.3 and 0.4 eV off on average, and up to 0.9 and 1.2; the surface energy is untested."}, "notes": ["Layers, chains or molecules can stay where the learned potential left them, with forces under the limit, so the outer atoms' moves are unsure.", "The cut breaks no bond between nearest neighbours.", "The slab's two sides differ, so its energy and stress are their means, and any pair of numbers is in the order of the terminations.", "The slab is bare and stoichiometric. A learned potential (PET-OMat) chose its cut and starting positions, from which r²SCAN+rVV10 relaxed it, with its middle held. A reconstruction may have been missed.", "The remaining notes are on the crystal's structure and ground state.", "The ground state's two gaps alone don't show whether spin–orbit coupling has inverted the bands.", "With spin–orbit coupling a gap in r²SCAN+rVV10 is usually too narrow, unless the bands are inverted, so it needn't be nearer the real one than the gap without."], "caution": "Some of these results are doubtful; see the notes after them.", "structure": {"cell": {"a": 4.014, "c": 22.514}, "sites": [["Mg", "1a", 0, 0, 0], ["Sb", "2d", "1/3", "2/3", 0.1525], ["Sb", "2d", "1/3", "2/3", 0.4164], ["Se", "1b", 0, 0, 0.5], ["Se", "2c", 0, 0, 0.2203], ["Se", "2d", "1/3", "2/3", 0.6525], ["Se", "2d", "1/3", "2/3", 0.9341]], "relaxed_in": "r²SCAN+rVV10", "starting_structure": "a calculated one from the Alexandria database", "slab": {"atoms": 24, "thickness_A": 45.0, "surface_cell": {"a": 4.01, "b": 4.01, "gamma": 120.0}}}, "values": {"mean_surface_energy_J_per_m2": 0.15, "cleavage_energy_meV_per_A2": 19.2, "ionisation_energy_eV": [5.1, 5.07], "electron_affinity_eV": [4.76, 4.72], "ionisation_energy_hse06_eV": [5.19, 5.16], "electron_affinity_hse06_eV": [4.68, 4.66], "mean_tensile_surface_stress_averaged_over_directions_N_per_m": 0.2, "outer_atoms_move_out_from_slab_middle_A": [{"Se": -0.01}, {"Se": 0.0}]}, "ground_state": {"method": "r²SCAN+rVV10", "program": "dft", "energy_above_hull_meV_per_atom": 24, "magnetic_order": "none"}, "notes_on_the_results": {"notes": ["The values leave out spin–orbit coupling, which takes the crystal's gap from 0.35 to 0.23 eV, and can move both band edges. If it inverts the bands, the real face may have states that cross the gap.", "The remaining notes are on the crystal's structure and ground state.", "In r²SCAN+rVV10, a gap as narrow as this crystal's is often half the real one, or less."]}, "run_times": {"this_property": ["The learned potential PET-OMat, first guess at the structure, which DFT may not use (12 atoms): 9 s on 4 vCPUs (Intel Xeon).", "The learned potential PET-OMat, screening and relaxations of candidate slabs (at most 128 atoms, 14 faces): 4.2 min on 16 vCPUs (Intel Xeon).", "r²SCAN+rVV10 single point, 2 runs (24 atoms, 49 k-points, cell with vacuum): 30 to 61 s each on 16 vCPUs.", "r²SCAN+rVV10 single point, 3 runs (12 atoms): from 25 s (98 k-points) to 74 s (49 k-points, cell with vacuum) on 4 vCPUs, summing to 2.2 min.", "r²SCAN+rVV10 relaxation in a fixed cell, 2 runs (36 k-points, cell with vacuum): 43 s (12 atoms, 5 steps) and 96 s (24 atoms, 3 steps) on 16 vCPUs (AMD EPYC).", "r²SCAN+rVV10 single point with band energies (24 atoms, 49 k-points, bands at 16 k-points, cell with vacuum): 76 s on 16 vCPUs (Intel Xeon).", "r²SCAN+rVV10 single point with band energies (12 atoms, 98 k-points, bands at 1 k-point): 30 s on 4 vCPUs (Intel Xeon).", "HSE06 single point with band energies (12 atoms, 98 k-points, bands at 2 k-points): 2.3 min on 16 vCPUs (AMD EPYC).", "HSE06 single point (12 atoms, 16 k-points, cell with vacuum): 54 s on 16 vCPUs (Intel Xeon).", "Together these used 3.5 vCPU-hours."]}}